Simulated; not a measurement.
{"formula": "Ca2NiN2", "space_group": "C2/m", "property": "orbital make-up of the electronic states", "method": {"name": "r²SCAN, with Löwdin's projections of the states", "program": "our DFT code", "known_error": "In our tests on 61 crystals, our DFT code and VASP agreed within 0.05 eV on a centre and 1 point on a share nine times in ten, but another choice of orbitals often changes a share by 10 to 60% of itself, and typically moves a centre by 0.1 eV, or by 0.3 for an early metal's d and 0.7 for a metal's p."}, "notes": ["Our DFT code projects the states on free atoms' orbitals, made orthogonal by Löwdin's method, and our own script averages over energy, so counts and shares are approximate.", "A shell's centre is the mean energy of the middle 80% of its filled states, over all its element's atoms, and its marks are the means around their 10% and 90% points. Its count includes its share of the bonds, so a formally empty shell has one too.", "What a shell has below the lowest energy that is counted, as in the 2s bands of N, O and F, is left out, so its count can be short.", "Energies are from the Fermi level, and states are counted down to −12 eV. A shell may have gaps between its marks, so its centre is a mean and needn't be a level. Weight in a distant band can pull a mark far out, and the centre too.", "Densities of states are of both spins, and are converged to about 5%, except beside narrow peaks and in dips. Those at the Fermi level are averaged over about 0.1 eV, so beside a steep edge they take in its tail.", "The rest of the states lies in shells that aren't named, such as most elements' outer s, or in no orbital, as between the atoms. Most metals' empty p shells aren't projected on, so their neighbours' counts and shares take in part of that weight.", "The empty d shell of Ca is projected on for the shares, and not for the counts.", "The d shell of Ca is wide enough to take in part of the neighbours' states, so its weight at the Fermi level can be too high."], "caution": "The crystal's structure or ground state is in some doubt; see the notes after the results.", "values": {"filled_shells": {"Ni 3d": {"electrons_per_atom": 8.5, "centre_eV": -2.68, "lower_mark_eV": -5.0, "upper_mark_eV": -0.7}, "N 2p": {"electrons_per_atom": 4.6, "centre_eV": -3.2, "lower_mark_eV": -5.2, "upper_mark_eV": -0.8}}, "states_at_the_fermi_level_per_eV_per_atom": 0.07, "mean_states_per_eV_per_atom_in_ranges_from_the_fermi_level": {"−1.5 to 0 eV": 0.53, "−0.3 to 0 eV": 0.19, "0 to 0.3 eV": 0.23, "0 to 1.5 eV": 0.37}, "shares_at_the_fermi_level_percent": {"N 2p": 41, "Ni 3d": 41, "Ca 3d": 14, "the rest": 4}, "states_at_the_fermi_level_per_eV_per_atom_of_its_element": {"Ca 3d": 0.025, "Ni 3d": 0.14, "N 2p": 0.072}}, "structure": {"cell": {"a": 10.711, "b": 4.919, "c": 6.774, "beta": 122.44}, "sites": [["Ca", "4i", 0.0448, 0, 0.2706], ["Ca", "4i", 0.3204, 0, 0.907], ["Ni", "4i", 0.3754, 0, 0.3728], ["N", "4i", 0.1872, 0, 0.1089], ["N", "4i", 0.4729, 0, 0.6933]], "relaxed_in": "r²SCAN", "starting_structure": "a calculated one from the Materials Project"}, "ground_state": {"method": "r²SCAN", "program": "our DFT code", "energy_above_hull_meV_per_atom": 121, "magnetic_order": "antiferromagnetic"}, "notes_on_the_results": {"notes": ["Within 1.5 eV of the Fermi level the density of states, per eV and atom and averaged over about 0.1 eV, is highest (1.38) at −0.85 eV. It stays above half of that from −1.08 to −0.58 eV. Unaveraged, it is under 0.002, as in a gap or a very light band, from about −1.67 to −1.22 eV.", "The remaining notes are on the crystal's structure and ground state.", "The crystal lies 121 meV per atom above another structure of this formula, a measured one (COD 7129000) in space group I4/mmm.", "Only some starts reach its moments, and DFT often gives such a metal moments that the real one lacks, so this one's may not be real.", "The ground state's bands, in r²SCAN, touch or overlap only slightly, and that functional can close a real gap."]}, "run_times": {"this_property": ["Our DFT code, r²SCAN single point with density of states, 2 runs (10 atoms, 9×9×9 k-mesh, 17×17×17 k-mesh for the density of states, spin-polarised): 7.1 to 7.2 min each on 16 vCPUs (Intel Xeon).", "Of these, the runs added for the analysis of the shells (methods run: r²SCAN) used 1.9 vCPU-hours.", "Of these, the runs added for the analysis of the Fermi level (methods run: r²SCAN) used 1.9 vCPU-hours.", "A calculation may also rest on runs that weren't added for it."]}}